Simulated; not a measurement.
{"series": "Responses to fields and strains: Hf0.5Zr0.5O2 with n Ge on cation sites and 2 uncompensated anion vacancies, in a cell of 32 formula units, stress-free", "what_changes": "the number n", "about": "These values are gathered from the members' own records, and the series may have further members that aren't given here. A pair of members is compared in the methods that have both. The methods disagree on it if two put it in opposite orders, each by more than any stated margin, and it's otherwise too close to tell if one is within that margin. Signs are counted likewise. A percentage is null where the mean size is within the margin. Agreement between methods doesn't show that they're right.", "quantities": [{"quantity": "the polar phase's mean static permittivity", "methods_and_checks": ["DFT, for one domain at 0 K, from structures that the learned potential PET-MAD proposed. Each functional has its own relaxations. Against measurements, the static permittivity of stress-free cells in r²SCAN+rVV10 had errors of −31 to +145% (8 values) in HfO2 and its alloys and −11 to +27% (6 values) in ZrO2 and its alloys."], "members": [{"member": "n = 0 (Hf16Zr16O62)", "r²SCAN+rVV10": 22.9, "r²SCAN": 23.5, "PBEsol": 24.2, "LDA": 22.8, "HSE06": 22.6}, {"member": "n = 1 (Zr16Hf15GeO62)", "r²SCAN+rVV10": 23.4, "r²SCAN": 24.1, "PBEsol": 24.8, "LDA": 23.4, "HSE06": 23.2}, {"member": "n = 2 (Hf15Zr15Ge2O62)", "r²SCAN+rVV10": 25.3, "r²SCAN": 24.4, "PBEsol": 25.4, "LDA": 26.7, "HSE06": 23.3}], "agreement": {"margin": 0.2, "all methods": {"on_each_member's_sign": {"agree": 3, "disagree": 0}, "on_each_pair's_order": {"agree": 2, "disagree": 0, "too_close_to_tell": 1}}, "r²SCAN against r²SCAN+rVV10": {"on_each_member's_sign": {"agree": 3, "disagree": 0}, "on_each_pair's_order": {"agree": 3, "disagree": 0}, "mean_difference": 0.133, "mean_absolute_difference_as_percent_of_the_mean_size": 3.1, "mean_absolute_difference_in_changes_between_members_as_percent_of_their_mean_size": 66.7}, "PBEsol against r²SCAN+rVV10": {"on_each_member's_sign": {"agree": 3, "disagree": 0}, "on_each_pair's_order": {"agree": 3, "disagree": 0}, "mean_difference": 0.933, "mean_absolute_difference_as_percent_of_the_mean_size": 3.9, "mean_absolute_difference_in_changes_between_members_as_percent_of_their_mean_size": 54.2}, "LDA against r²SCAN+rVV10": {"on_each_member's_sign": {"agree": 3, "disagree": 0}, "on_each_pair's_order": {"agree": 3, "disagree": 0}, "mean_difference": 0.433, "mean_absolute_difference_as_percent_of_the_mean_size": 2.1, "mean_absolute_difference_in_changes_between_members_as_percent_of_their_mean_size": 62.5}, "HSE06 against r²SCAN+rVV10": {"on_each_member's_sign": {"agree": 3, "disagree": 0}, "on_each_pair's_order": {"agree": 2, "disagree": 0, "too_close_to_tell": 1}, "mean_difference": -0.833, "mean_absolute_difference_as_percent_of_the_mean_size": 3.5, "mean_absolute_difference_in_changes_between_members_as_percent_of_their_mean_size": 75.0}}}, {"quantity": "the polar phase's e33, in C/m²", "methods_and_checks": ["DFT, for one domain at 0 K, from structures that the learned potential PET-MAD proposed. Each functional has its own relaxations. Signs are for an axis along the polarisation, as counted from the fluorite structure. This quantity wasn't checked against measurements in HfO2 or ZrO2."], "members": [{"member": "n = 0 (Hf16Zr16O62)", "r²SCAN+rVV10": -1.84, "r²SCAN": -1.66, "PBEsol": -1.75, "LDA": -1.97, "HSE06": -1.6}, {"member": "n = 1 (Zr16Hf15GeO62)", "r²SCAN+rVV10": -1.54, "r²SCAN": -1.36, "PBEsol": -1.48, "LDA": -1.71, "HSE06": -1.29}, {"member": "n = 2 (Hf15Zr15Ge2O62)", "r²SCAN+rVV10": -2.07, "r²SCAN": -1.5, "PBEsol": -1.61, "LDA": -2.25, "HSE06": -1.33}], "agreement": {"margin": 0.015, "all methods": {"on_each_member's_sign": {"agree": 3, "disagree": 0}, "on_each_pair's_order": {"agree": 2, "disagree": 1}}, "r²SCAN against r²SCAN+rVV10": {"on_each_member's_sign": {"agree": 3, "disagree": 0}, "on_each_pair's_order": {"agree": 2, "disagree": 1}, "mean_difference": 0.31, "mean_absolute_difference_as_percent_of_the_mean_size": 17.1, "mean_absolute_difference_in_changes_between_members_as_percent_of_their_mean_size": 73.6}, "PBEsol against r²SCAN+rVV10": {"on_each_member's_sign": {"agree": 3, "disagree": 0}, "on_each_pair's_order": {"agree": 2, "disagree": 1}, "mean_difference": 0.203, "mean_absolute_difference_as_percent_of_the_mean_size": 11.2, "mean_absolute_difference_in_changes_between_members_as_percent_of_their_mean_size": 75.5}, "LDA against r²SCAN+rVV10": {"on_each_member's_sign": {"agree": 3, "disagree": 0}, "on_each_pair's_order": {"agree": 3, "disagree": 0}, "mean_difference": -0.16, "mean_absolute_difference_as_percent_of_the_mean_size": 8.8, "mean_absolute_difference_in_changes_between_members_as_percent_of_their_mean_size": 9.4}, "HSE06 against r²SCAN+rVV10": {"on_each_member's_sign": {"agree": 3, "disagree": 0}, "on_each_pair's_order": {"agree": 2, "disagree": 1}, "mean_difference": 0.41, "mean_absolute_difference_as_percent_of_the_mean_size": 22.6, "mean_absolute_difference_in_changes_between_members_as_percent_of_their_mean_size": 94.3}}}, {"quantity": "the polar phase's d33 with its plane clamped, in pm/V", "methods_and_checks": ["DFT, for one domain at 0 K, from structures that the learned potential PET-MAD proposed. Each functional has its own relaxations. Signs are for an axis along the polarisation, as counted from the fluorite structure. This quantity wasn't checked against measurements in HfO2 or ZrO2."], "members": [{"member": "n = 0 (Hf16Zr16O62)", "r²SCAN+rVV10": -5.22, "r²SCAN": -4.62, "PBEsol": -5.17, "LDA": -5.74, "HSE06": -4.29}, {"member": "n = 1 (Zr16Hf15GeO62)", "r²SCAN+rVV10": -4.35, "r²SCAN": -3.81, "PBEsol": -4.36, "LDA": -4.92, "HSE06": -3.5}, {"member": "n = 2 (Hf15Zr15Ge2O62)", "r²SCAN+rVV10": -6.65, "r²SCAN": -4.48, "PBEsol": -4.97, "LDA": -7.47, "HSE06": -3.83}], "agreement": {"margin": 0.05, "all methods": {"on_each_member's_sign": {"agree": 3, "disagree": 0}, "on_each_pair's_order": {"agree": 2, "disagree": 1}}, "r²SCAN against r²SCAN+rVV10": {"on_each_member's_sign": {"agree": 3, "disagree": 0}, "on_each_pair's_order": {"agree": 2, "disagree": 1}, "mean_difference": 1.1, "mean_absolute_difference_as_percent_of_the_mean_size": 20.4, "mean_absolute_difference_in_changes_between_members_as_percent_of_their_mean_size": 70.9}, "PBEsol against r²SCAN+rVV10": {"on_each_member's_sign": {"agree": 3, "disagree": 0}, "on_each_pair's_order": {"agree": 2, "disagree": 1}, "mean_difference": 0.573, "mean_absolute_difference_as_percent_of_the_mean_size": 10.7, "mean_absolute_difference_in_changes_between_members_as_percent_of_their_mean_size": 73.5}, "LDA against r²SCAN+rVV10": {"on_each_member's_sign": {"agree": 3, "disagree": 0}, "on_each_pair's_order": {"agree": 3, "disagree": 0}, "mean_difference": -0.637, "mean_absolute_difference_as_percent_of_the_mean_size": 11.8, "mean_absolute_difference_in_changes_between_members_as_percent_of_their_mean_size": 13.0}, "HSE06 against r²SCAN+rVV10": {"on_each_member's_sign": {"agree": 3, "disagree": 0}, "on_each_pair's_order": {"agree": 2, "disagree": 1}, "mean_difference": 1.53, "mean_absolute_difference_as_percent_of_the_mean_size": 28.4, "mean_absolute_difference_in_changes_between_members_as_percent_of_their_mean_size": 85.7}}}, {"quantity": "the tetragonal phase's mean static permittivity", "methods_and_checks": ["DFT, for one domain at 0 K, from structures that the learned potential PET-MAD proposed. Each functional has its own relaxations. Against measurements, the static permittivity of stress-free cells in r²SCAN+rVV10 had errors of −31 to +145% (8 values) in HfO2 and its alloys and −11 to +27% (6 values) in ZrO2 and its alloys."], "members": [{"member": "n = 0 (Hf16Zr16O62)", "r²SCAN+rVV10": 59.6, "r²SCAN": 75.5, "PBEsol": 64.5, "LDA": 47.7, "HSE06": 61.3}, {"member": "n = 1 (Zr16Hf15GeO62)", "note": "In r²SCAN and HSE06 the tetragonal cell has distorted with the cell's own period, and only 69% of the Hf and Zr that could have eight bonds keep them. That can halve its permittivity. The other methods are in a less distorted form. The tetragonal phase's ions don't respond linearly to fields of ±1 MV/cm in r²SCAN+rVV10, so its linear values may hold only for much smaller ones.", "r²SCAN+rVV10": 58.8, "r²SCAN": 44.3, "PBEsol": 94.3, "LDA": 43.7, "HSE06": 42.3}, {"member": "n = 2 (Hf15Zr15Ge2O62)", "note": "In r²SCAN and HSE06 the tetragonal cell has distorted with the cell's own period, and only 36 to 49% of the Hf and Zr that could have eight bonds keep them. That can halve its permittivity. The other methods are in a less distorted form. In r²SCAN+rVV10 the tetragonal cell would deform if it were wholly free, so its permittivity is only that of a held cell. The other methods weren't tested for that.", "PBEsol": 40.5, "LDA": 37.8, "HSE06": 33.9}]}, {"quantity": "the monoclinic phase's mean static permittivity", "methods_and_checks": ["DFT, for one domain at 0 K, from structures that the learned potential PET-MAD proposed. Each functional has its own relaxations. Against measurements, the static permittivity of stress-free cells in r²SCAN+rVV10 had errors of −31 to +145% (8 values) in HfO2 and its alloys and −11 to +27% (6 values) in ZrO2 and its alloys."], "members": [{"member": "n = 0 (Hf16Zr16O62)", "r²SCAN+rVV10": 18.8, "r²SCAN": 19.1, "PBEsol": 19.8, "LDA": 18.9, "HSE06": 18.3}, {"member": "n = 1 (Zr16Hf15GeO62)", "r²SCAN+rVV10": 18.6, "r²SCAN": 19.0, "PBEsol": 19.6, "LDA": 18.7, "HSE06": 18.4}, {"member": "n = 2 (Hf15Zr15Ge2O62)", "r²SCAN+rVV10": 19.0, "r²SCAN": 19.3, "PBEsol": 20.2, "LDA": 19.2, "HSE06": 18.5}], "agreement": {"margin": 0.2, "all methods": {"on_each_member's_sign": {"agree": 3, "disagree": 0}, "on_each_pair's_order": {"agree": 0, "disagree": 0, "too_close_to_tell": 3}}, "r²SCAN against r²SCAN+rVV10": {"on_each_member's_sign": {"agree": 3, "disagree": 0}, "on_each_pair's_order": {"agree": 1, "disagree": 0, "too_close_to_tell": 2}, "mean_difference": 0.333, "mean_absolute_difference_as_percent_of_the_mean_size": 1.8, "mean_absolute_difference_in_changes_between_members_as_percent_of_their_mean_size": 25.0}, "PBEsol against r²SCAN+rVV10": {"on_each_member's_sign": {"agree": 3, "disagree": 0}, "on_each_pair's_order": {"agree": 1, "disagree": 0, "too_close_to_tell": 2}, "mean_difference": 1.07, "mean_absolute_difference_as_percent_of_the_mean_size": 5.7, "mean_absolute_difference_in_changes_between_members_as_percent_of_their_mean_size": 50.0}, "LDA against r²SCAN+rVV10": {"on_each_member's_sign": {"agree": 3, "disagree": 0}, "on_each_pair's_order": {"agree": 1, "disagree": 0, "too_close_to_tell": 2}, "mean_difference": 0.133, "mean_absolute_difference_as_percent_of_the_mean_size": 0.7, "mean_absolute_difference_in_changes_between_members_as_percent_of_their_mean_size": 25.0}, "HSE06 against r²SCAN+rVV10": {"on_each_member's_sign": {"agree": 3, "disagree": 0}, "on_each_pair's_order": {"agree": 0, "disagree": 0, "too_close_to_tell": 3}, "mean_difference": -0.4, "mean_absolute_difference_as_percent_of_the_mean_size": 2.1, "mean_absolute_difference_in_changes_between_members_as_percent_of_their_mean_size": 75.0}}}]}